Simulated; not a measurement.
{"material": "Hf₂Si on ZnO(0001)", "family": "contacts to zinc oxide and gallium oxide", "design": {"semiconductor": "ZnO", "face": "(0001)", "contact": "Hf2Si"}, "name": "Hf₂Si on ZnO(0001)", "semiconductor": "ZnO", "semiconductor_face": "(0001)", "contact": "Hf2Si", "contact_structure": "CuAl₂ type", "contact_space_group": "I4/mcm", "spin": "none, so any magnetic order is left out", "terminating_element": null, "segregated_element": null, "method": "Periodic cells of alternating semiconductor and contact, each with two interfaces and its own orientation of the contact, which takes the strain. The learned potential PET-MAD chose each cell's endings and arrangement. Our DFT code then relaxed all but the semiconductor's middle in r²SCAN (PAW, 480 eV). A barrier joins r²SCAN's Fermi level to the bulk's HSE06 band edges through the electrostatic potential in that middle, with spin–orbit coupling in the valence edge. It is the named face's, and the interface energy is the mean of that face's and the opposite one's. The interface energy is against the bulk semiconductor and the strained contact, whose strain energy is the learned potential's, at the chemical potentials given, which are in the middle of any range that is left free, and against the pure element for any added atoms. That with no reservoir has each cell at the potentials that favour it least, of those that the two crystals allow. A relaxation has settled once its forces are under 0.12 eV/Å and the next step promises under 0.03 eV, or once they are under 0.35 eV/Å and two steps have gained under 0.03 eV.", "check_against_measurements": {"summary": "This method failed its comparison with measurements on such contacts. Against published electron barriers of 28 contacts on ZnO and β-Ga₂O₃, it was 0.57 eV off (root mean square), and 0.28 eV too low on average. The difference between two contacts was 0.75 eV off, which is worse than the 0.25 eV of predicting none, as it makes barriers vary with the metal far more than measured ones do. Compounds and interface energies are unchecked. That comparison came before the search was made to favour stoichiometric faces, and a rerun of most of its cases was still worse than predicting none. The calculated gaps of ZnO and β-Ga₂O₃ are only 2.50 and 4.19 eV, against a measured 3.35 (as quoted in Allen's thesis, University of Canterbury, 2008) and 4.88 (as quoted by Mock et al., Physical Review B 96, 245205, 2017), so hole barriers are probably too low. So these values are this method's, and aren't known to be a real contact's.", "properties": {}}, "notes": ["on this polar face the barrier is rough, as the potential's slope in the semiconductor's middle is followed in a straight line to the face", "every interface is clean and at 0 K; the search lets the outer 3 to 4 Å of each crystal mix, which for a reactive metal can take up most or all of the contact, as that may be only 11 Å thick", "the search is short and can miss the lowest arrangement, and the barriers have no image lowering or band bending", "the k-mesh is shifted to leave out the zone's centre, so states at a band's very edge aren't sampled; a negative barrier means that the Fermi level lies in the band, and its size is rough", "VASP supplied the band edges' small steps from the k-mesh to the true extrema, and the spin–orbit shift", "in choosing the cells, any more or less O than a stoichiometric face has was priced at whichever end of the semiconductor's range of chemical potentials favours it least", "the search could add or remove outer atoms, so the element that meets the contact needn't be the one that usually ends this face"], "caution": "Some of these results are doubtful; see the notes after them.", "electron_barrier_eV": -0.24, "hole_barrier_eV": 2.74, "hse06_band_gap_eV": 2.5, "interface_energy_J_per_m2": -3.02, "interface_energy_with_no_reservoir_J_per_m2": -1.14, "values_are": "means over the cells", "cells_without_a_result": 0, "barrier_standard_error_eV": 0.27, "barrier_standard_error_is": "from the 0.27 eV by which such a contact's cells usually scatter", "chemical_potentials_against_the_elements_eV": {"Zn": -1.64, "O": -1.64, "Hf": -0.59, "Si": -1.18}, "cells": [{"contact_face": "(112)", "contact_strains_percent": [5.7, 4.8], "area_angstrom2": 54.5, "formula": "Hf25O54Si10Zn48", "electron_barrier_eV": -0.24, "hole_barrier_eV": 2.74, "interface_energy_J_per_m2": -3.02, "rough_electron_barrier_at_the_opposite_face_eV": 0.04, "depth_of_the_deepest_atom_whose_bonding_differs_from_the_bulks_angstrom": 5.4, "k_mesh": [6, 4, 1], "largest_force_eV_per_angstrom": 0.079, "relaxation_settled": true, "thickest_mixed_layer_angstrom": 4.0, "contact_atoms": 35, "contact_atoms_over_3.6_angstrom_from_the_semiconductors": 10, "structure_from_the_learned_potential": {"lattice_angstrom": [[0.0, 5.61, 0.0], [-9.716, 0.0, 0.0], [0.403, 2.13, 35.489]], "species": ["Hf", "Si", "Hf", "Si", "Hf", "O", "Hf", "Si", "O", "Hf", "Si", "Hf", "Hf", "O", "O", "Hf", "Zn", "O", "O", "Hf", "Zn", "Zn", "Zn", "Zn", "Zn", "O", "O", "O", "O", "O", "O", "Zn", "Zn", "Zn", "Zn", "Zn", "Zn", "O", "O", "O", "O", "O", "O", "Zn", "Zn", "Zn", "Zn", "Zn", "Zn", "O", "O", "O", "O", "O", "O", "Zn", "Zn", "Zn", "Zn", "Zn", "Zn", "O", "O", "O", "O", "O", "O", "Zn", "Zn", "Zn", "Zn", "Zn", "Zn", "O", "O", "O", "O", "O", "O", "Zn", "Zn", "Zn", "Zn", "Zn", "Zn", "O", "O", "O", "O", "O", "O", "Zn", "Zn", "Zn", "Zn", "Zn", "Zn", "Zn", "Zn", "Zn", "O", "Zn", "Zn", "Zn", "O", "O", "O", "O", "Hf", "Hf", "O", "O", "O", "Hf", "O", "O", "O", "Hf", "O", "Hf", "Hf", "Si", "Si", "Hf", "Hf", "Si", "Si", "Hf", "Hf", "Hf", "Hf", "Si", "Si", "Hf", "Hf", "Hf", "Hf"], "cartesian_positions_angstrom": [[-7.327, 4.58, -15.772], [-3.34, 1.597, -15.79], [-4.336, 4.424, -15.673], [-8.2, 1.681, -15.63], [-0.9, 0.143, -15.139], [-0.752, 3.75, -14.531], [-5.788, 1.787, -14.111], [-3.195, 0.355, -13.648], [-4.53, 3.438, -13.574], [-2.5, 3.093, -13.547], [-8.375, 0.243, -13.471], [-8.825, 3.03, -13.122], [-5.904, 4.73, -12.626], [-6.781, 2.858, -12.448], [-0.927, 2.598, -12.282], [-1.051, 0.629, -12.064], [-4.088, 0.979, -11.562], [-6.951, 5.419, -10.852], [-8.492, 2.684, -10.688], [-6.708, 1.731, -10.595], [-8.777, 4.704, -10.251], [-4.279, 4.376, -10.199], [-2.798, 2.135, -9.967], [-1.657, 4.782, -9.864], [-0.288, 1.679, -9.725], [-6.483, 1.87, -8.546], [-8.155, 4.669, -8.279], [-4.84, 4.656, -8.272], [-3.23, 1.885, -8.043], [-1.631, 4.684, -7.924], [-9.667, 1.869, -7.863], [-6.493, 5.565, -7.697], [-4.893, 2.806, -7.58], [-8.017, 2.854, -7.544], [-3.309, 0.011, -7.455], [-1.626, 2.806, -7.353], [-9.664, 5.556, -7.37], [-6.477, 0.009, -5.698], [-8.039, 2.816, -5.584], [-3.28, 0.004, -5.502], [-4.897, 2.803, -5.617], [0.027, -0.006, -5.44], [-1.624, 2.808, -5.421], [-8.044, 4.672, -4.892], [0.043, 1.894, -4.894], [-4.904, 4.662, -4.911], [-6.469, 1.83, -4.903], [-1.64, 4.704, -4.878], [-3.28, 1.881, -4.89], [-8.097, 4.675, -2.929], [0.0, 1.87, -2.929], [-4.858, 4.675, -2.929], [-6.478, 1.87, -2.929], [-1.619, 4.675, -2.929], [-3.239, 1.87, -2.929], [-6.478, 0.0, -2.296], [-8.097, 2.805, -2.296], [-3.239, 0.0, -2.296], [-4.858, 2.805, -2.296], [0.0, 0.0, -2.296], [-1.619, 2.805, -2.296], [-6.478, 0.0, -0.316], [-8.097, 2.805, -0.316], [-3.239, 0.0, -0.316], [-4.858, 2.805, -0.316], [0.0, 0.0, -0.316], [-1.619, 2.805, -0.316], [-8.097, 4.675, 0.316], [0.0, 1.87, 0.316], [-4.858, 4.675, 0.316], [-6.478, 1.87, 0.316], [-1.619, 4.675, 0.316], [-3.239, 1.87, 0.316], [-8.097, 4.675, 2.296], [0.0, 1.87, 2.296], [-4.858, 4.675, 2.296], [-6.478, 1.87, 2.296], [-1.619, 4.675, 2.296], [-3.239, 1.87, 2.296], [-6.478, 0.0, 2.929], [-8.097, 2.805, 2.929], [-3.239, 0.0, 2.929], [-4.858, 2.805, 2.929], [0.0, 0.0, 2.929], [-1.619, 2.805, 2.929], [-6.529, 0.013, 4.908], [-8.065, 2.79, 4.912], [-3.224, 0.003, 4.951], [-4.864, 2.867, 4.9], [0.0, -0.059, 4.982], [-1.619, 2.813, 4.924], [-8.046, 4.622, 5.687], [0.024, 1.859, 5.479], [-4.905, 4.728, 5.634], [-6.467, 1.884, 5.64], [-1.636, 4.655, 5.702], [-3.269, 1.894, 5.258], [0.162, 0.03, 7.787], [-6.001, 4.254, 7.818], [-3.453, 4.959, 7.759], [-0.014, 1.974, 7.473], [-5.545, 1.529, 7.88], [-1.3, 3.495, 8.004], [-8.235, 3.183, 8.054], [-3.68, 1.194, 8.554], [-6.42, 0.109, 9.095], [-1.522, 2.893, 9.849], [-8.353, 2.5, 9.977], [-3.271, 1.992, 10.303], [-6.986, 1.103, 10.625], [-5.419, 2.436, 10.534], [-8.824, 0.236, 11.13], [-1.816, 0.666, 11.018], [-0.22, 2.041, 11.175], [-3.5, 3.93, 11.366], [-6.306, -0.329, 12.105], [-3.907, 1.256, 12.303], [-5.304, 3.522, 12.316], [-0.533, 3.824, 12.407], [-2.267, 5.038, 12.651], [-8.588, 5.019, 12.979], [-7.654, 2.274, 13.257], [-2.958, 2.185, 13.484], [-5.416, 0.654, 13.874], [-0.463, 2.254, 14.467], [-7.801, 0.825, 15.326], [-2.941, 0.767, 15.339], [-3.95, 3.722, 15.332], [-6.94, 3.634, 15.454], [-0.507, 5.016, 15.995], [-5.399, 0.956, 16.932], [-2.953, 5.095, 17.553], [-7.844, 5.13, 17.59], [-8.746, 2.304, 17.56], [-2.051, 2.273, 17.512], [-5.402, 3.712, 18.288], [-0.544, 5.146, 19.012]]}, "structure_relaxed_in_r2scan": {"lattice_angstrom": [[0.0, 5.61, 0.0], [-9.716, 0.0, 0.0], [0.457, 2.144, 35.513]], "species": ["Hf", "Si", "Hf", "Si", "Hf", "O", "Hf", "Si", "O", "Hf", "Si", "Hf", "Hf", "O", "O", "Hf", "Zn", "O", "O", "Hf", "Zn", "Zn", "Zn", "Zn", "Zn", "O", "O", "O", "O", "O", "O", "Zn", "Zn", "Zn", "Zn", "Zn", "Zn", "O", "O", "O", "O", "O", "O", "Zn", "Zn", "Zn", "Zn", "Zn", "Zn", "O", "O", "O", "O", "O", "O", "Zn", "Zn", "Zn", "Zn", "Zn", "Zn", "O", "O", "O", "O", "O", "O", "Zn", "Zn", "Zn", "Zn", "Zn", "Zn", "O", "O", "O", "O", "O", "O", "Zn", "Zn", "Zn", "Zn", "Zn", "Zn", "O", "O", "O", "O", "O", "O", "Zn", "Zn", "Zn", "Zn", "Zn", "Zn", "Zn", "Zn", "Zn", "O", "Zn", "Zn", "Zn", "O", "O", "O", "O", "Hf", "Hf", "O", "O", "O", "Hf", "O", "O", "O", "Hf", "O", "Hf", "Hf", "Si", "Si", "Hf", "Hf", "Si", "Si", "Hf", "Hf", "Hf", "Hf", "Si", "Si", "Hf", "Hf", "Hf", "Hf"], "cartesian_positions_angstrom": [[-7.355, 4.595, -15.806], [-3.361, 1.604, -15.856], [-4.406, 4.404, -15.676], [-8.254, 1.66, -15.645], [-0.955, 0.137, -15.174], [-0.768, 3.741, -14.56], [-5.831, 1.804, -14.106], [-3.209, 0.324, -13.658], [-4.534, 3.426, -13.543], [-2.529, 3.041, -13.633], [-8.429, 0.242, -13.462], [-8.876, 3.012, -13.202], [-5.909, 4.746, -12.575], [-6.84, 2.895, -12.526], [-0.958, 2.61, -12.335], [-1.118, 0.629, -12.035], [-4.072, 0.946, -11.565], [-6.977, 5.481, -10.83], [-8.483, 2.695, -10.662], [-6.677, 1.784, -10.607], [-8.769, 4.728, -10.298], [-4.285, 4.354, -10.239], [-2.772, 2.159, -9.958], [-1.614, 4.669, -9.807], [-0.26, 1.686, -9.74], [-6.467, 1.878, -8.537], [-8.137, 4.681, -8.255], [-4.815, 4.666, -8.248], [-3.216, 1.879, -8.014], [-1.601, 4.685, -7.847], [-9.658, 1.871, -7.853], [-6.472, 5.575, -7.729], [-4.875, 2.812, -7.603], [-8.009, 2.862, -7.561], [-3.288, 0.006, -7.45], [-1.615, 2.794, -7.337], [-9.636, 5.57, -7.36], [-6.468, 0.014, -5.695], [-8.03, 2.819, -5.578], [-3.273, 0.003, -5.481], [-4.889, 2.806, -5.613], [0.042, -0.004, -5.416], [-1.616, 2.802, -5.397], [-8.028, 4.674, -4.902], [0.057, 1.898, -4.9], [-4.898, 4.665, -4.924], [-6.459, 1.834, -4.914], [-1.627, 4.705, -4.888], [-3.277, 1.883, -4.898], [-8.097, 4.675, -2.929], [0.0, 1.87, -2.929], [-4.858, 4.675, -2.929], [-6.478, 1.87, -2.929], [-1.619, 4.675, -2.929], [-3.239, 1.87, -2.929], [-6.478, 0.0, -2.296], [-8.097, 2.805, -2.296], [-3.239, 0.0, -2.296], [-4.858, 2.805, -2.296], [0.0, 0.0, -2.296], [-1.619, 2.805, -2.296], [-6.478, 0.0, -0.316], [-8.097, 2.805, -0.316], [-3.239, 0.0, -0.316], [-4.858, 2.805, -0.316], [0.0, 0.0, -0.316], [-1.619, 2.805, -0.316], [-8.097, 4.675, 0.316], [0.0, 1.87, 0.316], [-4.858, 4.675, 0.316], [-6.478, 1.87, 0.316], [-1.619, 4.675, 0.316], [-3.239, 1.87, 0.316], [-8.097, 4.675, 2.296], [0.0, 1.87, 2.296], [-4.858, 4.675, 2.296], [-6.478, 1.87, 2.296], [-1.619, 4.675, 2.296], [-3.239, 1.87, 2.296], [-6.478, 0.0, 2.929], [-8.097, 2.805, 2.929], [-3.239, 0.0, 2.929], [-4.858, 2.805, 2.929], [0.0, 0.0, 2.929], [-1.619, 2.805, 2.929], [-6.543, 0.021, 4.878], [-8.055, 2.762, 4.901], [-3.221, 0.034, 4.941], [-4.861, 2.915, 4.862], [-0.002, -0.092, 4.983], [-1.631, 2.794, 4.907], [-8.027, 4.596, 5.706], [0.025, 1.84, 5.482], [-4.917, 4.772, 5.622], [-6.431, 1.892, 5.654], [-1.655, 4.639, 5.679], [-3.302, 1.926, 5.361], [0.043, 0.093, 7.89], [-6.087, 4.138, 7.736], [-3.501, 4.773, 7.753], [-0.078, 1.976, 7.45], [-5.352, 1.267, 7.753], [-1.32, 3.569, 8.01], [-8.425, 3.369, 8.055], [-3.618, 0.926, 8.7], [-6.396, 0.038, 9.054], [-1.521, 2.882, 9.825], [-8.351, 2.483, 9.875], [-3.251, 1.956, 10.304], [-6.955, 1.106, 10.519], [-5.395, 2.429, 10.503], [-8.78, 0.298, 11.177], [-1.774, 0.709, 11.1], [-0.184, 2.078, 11.148], [-3.473, 3.953, 11.41], [-6.298, -0.322, 12.068], [-3.909, 1.331, 12.305], [-5.301, 3.543, 12.289], [-0.487, 3.856, 12.382], [-2.248, 5.012, 12.678], [-8.515, 4.991, 12.957], [-7.639, 2.311, 13.228], [-2.949, 2.209, 13.484], [-5.418, 0.697, 13.852], [-0.474, 2.347, 14.435], [-7.793, 0.853, 15.307], [-2.958, 0.796, 15.336], [-3.949, 3.774, 15.311], [-6.895, 3.689, 15.427], [-0.512, 5.034, 15.983], [-5.417, 0.983, 16.903], [-2.963, 5.13, 17.543], [-7.813, 5.165, 17.57], [-8.732, 2.322, 17.542], [-2.02, 2.32, 17.461], [-5.4, 3.73, 18.287], [-0.521, 5.206, 18.962]]}}], "notes_on_the_results": {"notes": ["in cell 1 one or more of the contact's atoms have at least four O neighbours, as in their oxide, which the mixed layer's thickness can miss; the barrier is that of this reacted interface", "in cell 1 the two interfaces together hold much more O than the semiconductor's formula gives, as the search could add and remove atoms; a real contact with less O to draw on could have another barrier", "at electron barriers under 0.37 eV the Fermi level is inside r²SCAN's own conduction band, whose electrons may hold the barrier up", "in its cell the two crystals have mixed, so the interface isn't abrupt: the barrier there is that of the mixed layer found, and not of the contact's own crystal and face, and the interface energy includes the heat of that reaction, as far as this thin cell and short search let it go", "the search could add or remove atoms at the chemical potentials given, as if from a reservoir, and the interface energy includes what that gained; had the two crystals been their only source, with pure elements left over, the same cells would give −1.14 J/m², or less if those elements reacted in turn"]}, "run_times": ["structure search with the learned potential PET-MAD (137 atoms): 674 s on 16 vCPUs (AMD EPYC).", "r²SCAN relaxation in our DFT code (137 atoms): 170 s on 16 vCPUs (Intel Xeon).", "r²SCAN single point in our DFT code (137 atoms): 731 s on 16 vCPUs (AMD EPYC)."]}